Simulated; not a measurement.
{"formula": "Sr2Au4In2Ga", "space_group": "I4/mmm", "property": "orbital make-up of the electronic states", "method": {"name": "r²SCAN, with Löwdin's projections of the states", "program": "our DFT code", "known_error": "In our tests on 61 crystals, our DFT code and VASP agreed within 0.05 eV on a centre and 1 point on a share nine times in ten, but another choice of orbitals often changes a share by 10 to 60% of itself, and typically moves a centre by 0.1 eV, or by 0.3 for an early metal's d and 0.7 for a metal's p."}, "notes": ["Our DFT code projects the states on free atoms' orbitals, made orthogonal by Löwdin's method, and our own script averages over energy, so counts and shares are approximate.", "A shell's centre is the mean energy of the middle 80% of its filled states, over all its element's atoms, and its marks are the means around their 10% and 90% points. Its count includes its share of the bonds, so a formally empty shell has one too.", "Energies are from the Fermi level, and states are counted down to −12 eV, or −17 for In 5s, In 5p, Ga 4s and Ga 4p. A shell may have gaps between its marks, so its centre is a mean and needn't be a level. Weight in a distant band can pull a mark far out, and the centre too.", "Densities of states are of both spins, and are converged to about 5%, except beside narrow peaks and in dips. Those at the Fermi level are averaged over about 0.1 eV, so beside a steep edge they take in its tail.", "The rest of the states lies in shells that aren't named, such as most elements' outer s, or in no orbital, as between the atoms. Most metals' empty p shells aren't projected on, so their neighbours' counts and shares take in part of that weight.", "The empty d shell of Sr is projected on for the shares, and not for the counts.", "The d shell of Sr is wide enough to take in part of the neighbours' states, so its weight at the Fermi level can be too high.", "These states are calculated without spin–orbit coupling, which would split Au 5d and In 5p."], "values": {"filled_shells": {"Au 5d": {"electrons_per_atom": 9.7, "centre_eV": -4.72, "lower_mark_eV": -5.5, "upper_mark_eV": -3.8}, "In 5s": {"electrons_per_atom": 1.4, "centre_eV": -5.36, "lower_mark_eV": -8.5, "upper_mark_eV": -1.3}, "In 5p": {"electrons_per_atom": 2.4, "centre_eV": -3.01, "lower_mark_eV": -6.9, "upper_mark_eV": -0.4}, "Ga 4s": {"electrons_per_atom": 1.2, "centre_eV": -7.09, "lower_mark_eV": -9.0, "upper_mark_eV": -1.6}, "Ga 4p": {"electrons_per_atom": 2.7, "centre_eV": -3.38, "lower_mark_eV": -6.3, "upper_mark_eV": -0.6}}, "states_at_the_fermi_level_per_eV_per_atom": 0.35, "mean_states_per_eV_per_atom_in_ranges_from_the_fermi_level": {"−1.5 to 0 eV": 0.33, "−0.3 to 0 eV": 0.36, "0 to 0.3 eV": 0.38, "0 to 1.5 eV": 0.44}, "shares_at_the_fermi_level_percent": {"In 5p": 31, "Sr 4d": 24, "Ga 4p": 9, "Au 5d": 7, "In 5s": 5, "Ga 4s": 2, "the rest": 22}, "states_at_the_fermi_level_per_eV_per_atom_of_its_element": {"Sr 4d": 0.37, "Au 5d": 0.056, "In 5s": 0.074, "In 5p": 0.48, "Ga 4s": 0.062, "Ga 4p": 0.29}}, "structure": {"cell": {"a": 6.99, "c": 8.902}, "sites": [["Sr", "4d", 0, 0.5, 0.25], ["Au", "8h", 0.2589, 0.2589, 0], ["In", "4e", 0, 0, 0.3206], ["Ga", "2a", 0, 0, 0]], "relaxed_in": "r²SCAN", "starting_structure": "a calculated one from the Alexandria database"}, "ground_state": {"method": "r²SCAN", "program": "our DFT code", "energy_above_hull_meV_per_atom": 127, "magnetic_order": "none"}, "notes_on_the_results": {"notes": ["Within 1.5 eV of the Fermi level the density of states, per eV and atom and averaged over about 0.1 eV, is highest (0.53) at +1.05 eV. Within 1.5 eV of the Fermi level it is lowest (0.26) at −1.35 eV."]}, "run_times": {"this_property": ["Our DFT code, r²SCAN single point with density of states, 2 runs (9 atoms, 7×7×7 k-mesh, 13×13×13 k-mesh for the density of states): 23 to 26 s each on 16 vCPUs (AMD EPYC).", "Of these, the runs added for the analysis of the shells (methods run: r²SCAN) used 6.9 vCPU-minutes.", "Of these, the runs added for the analysis of the Fermi level (methods run: r²SCAN) used 6.1 vCPU-minutes.", "A calculation may also rest on runs that weren't added for it."]}}